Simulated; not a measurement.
{"formula": "ZrCrRuAl", "space_group": "F-43m", "property": "magnetic ground state among collinear orders", "method": {"name": "r²SCAN", "program": "dft", "known_error": "On insulators without a U in our tests, it told rightly whether a magnet has a net moment or is an antiferromagnet in 124 of 135, missed measured ordered moments by 0.4 μB on average, and gave an order to 9 of 22 that really have none. Its competing phases and elements may have used any of our builds. Put on one zero, their energies agreed within 0.13 meV per atom in nine of ten, but about one magnetic run in fifty ended in another state."}, "notes": ["The moments are spins alone, and a site's is that within a sphere whose radius is about 0.4 of its atom's shortest bond.", "r²SCAN puts the magnetic metals Cr, Fe and Co too low in energy beside many of their compounds, so one that has been made can seem unstable, most of all where that element is among its competing phases.", "In an intermetallic compound, boride, carbide or silicide of a transition metal, the gap in r²SCAN can be too wide as well as too narrow."], "caution": "Some of these results are doubtful; see the notes after them.", "structure": {"cell": {"a": 6.313}, "sites": [["Zr", "4a", 0, 0, 0], ["Cr", "4c", 0.25, 0.25, 0.25], ["Ru", "4d", 0.75, 0.75, 0.75], ["Al", "4b", 0.5, 0.5, 0.5]], "relaxed_in": "r²SCAN", "starting_structure": "a calculated one from the Open Quantum Materials Database"}, "values": {"magnetic_order": "ferromagnetic", "kind_of_order_is_decided_in_this_method": true, "net_moment_μB_per_formula_unit": 3.0, "magnetisation_T": 0.56, "site_moments_μB": {"Zr": -0.13, "Cr": 3.11, "Al": -0.06}, "list_of_orders": [{"order": "parallel spins", "energy_meV_per_magnetic_atom": 0}, {"order": "spins opposed in 1/4 of the Cr–Cr pairs at 4.46 Å and half at 6.31 Å", "energy_meV_per_magnetic_atom": 42}, {"order": "spins opposed in half of the Cr–Cr pairs at 4.46 Å and all at 6.31 Å", "energy_meV_per_magnetic_atom": 74}, {"order": "spins opposed in 2/3 of the Cr–Cr pairs at 4.46 Å and 1/3 at 6.31 Å", "energy_meV_per_magnetic_atom": 170}]}, "ground_state": {"method": "r²SCAN", "program": "dft", "energy_above_hull_meV_per_atom": 13}, "notes_on_the_results": {"notes": ["By their coarse meshes of k-points, the list's energies can be several meV off.", "This is the lowest state found from five collinear starts. The list's distances and energies, per Cr, are from rougher runs with fewer k-points, on the structure relaxed from parallel spins. With the two compared states relaxed and with the full k-points, the best other state of short period (spins opposed in half of the pairs at 4.46 Å and all at 6.31 Å) lies 74 meV per Cr higher. An order that turns over less often, as with two layers up and two down, or unevenly, as with one spin in four, lies closer to parallel spins, at +46 meV per Cr with the full k-points, but isn't counted as the best other state. The list leaves out further states, from +213 up."]}}